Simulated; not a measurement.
{"material": "Ca₃Au on InGaP₂(001)", "family": "metallic compounds on III–V and II–VI semiconductors", "design": {"semiconductor": "InGaP2", "face": "(001)", "contact": "Ca3Au"}, "name": "Ca₃Au on InGaP₂(001)", "semiconductor": "InGaP2", "semiconductor_face": "(001)", "contact": "Ca3Au", "contact_structure": "relaxed from COD 1510066", "contact_space_group": "Pnma", "spin": "none, so any magnetic order is left out", "terminating_element": null, "segregated_element": null, "method": "Periodic cells of alternating semiconductor and contact, each with two interfaces and its own orientation of the contact, which takes the strain. The learned potential PET-MAD chose each cell's endings and arrangement. Our DFT code then relaxed all but the semiconductor's middle in r²SCAN (PAW, 480 eV). A barrier joins r²SCAN's Fermi level to the bulk's HSE06 band edges through the electrostatic potential in that middle, with spin–orbit coupling in the valence edge. It and the interface energy are means of the cell's two interfaces. The interface energy is against the bulk semiconductor and the strained contact, whose strain energy is the learned potential's, at the chemical potentials given, which are in the middle of any range that is left free, and against the pure element for any added atoms. That with no reservoir has each cell at the potentials that favour it least, of those that the two crystals allow with the difference between the two mixed elements held as given. A relaxation has settled once its forces are under 0.12 eV/Å and the next step promises under 0.03 eV, or once they are under 0.35 eV/Å and two steps have gained under 0.03 eV.", "check_against_measurements": {"summary": "This method failed its comparison with measurements on such contacts. Against 47 published barriers of cleanly laid contacts on III–V crystals, nearly all pure metals and two on an antimony-covered face, it was 0.30 eV off (root mean square), and 0.19 eV too low on average. The difference between two contacts on one crystal was 0.22 eV off, which is worse than the 0.17 eV of predicting none, though the difference between two semiconductors under one metal did beat that. These compounds, the ordered alloys and interface energies are unchecked. So these values are this method's, and aren't known to be a real contact's.", "properties": {}}, "notes": ["every interface is clean and at 0 K; the search lets the outer 3 to 4 Å of each crystal mix, which for a reactive metal can take up most or all of the contact, as that may be only 11 Å thick", "the search is short and can miss the lowest arrangement, and the barriers have no image lowering or band bending", "the k-mesh is shifted to leave out the zone's centre, so states at a band's very edge aren't sampled; a negative barrier means that the Fermi level lies in the band, and its size is rough", "VASP supplied the band edges' small steps from the k-mesh to the true extrema, and the spin–orbit shift", "the two mixed elements' chemical potentials differ as the energies of formation of InP and GaP do, or as nearly as the contact allows", "InGaP₂ is an ordered crystal, which stands for the alloy with equal parts"], "caution": "Some of these results are doubtful; see the notes after them.", "electron_barrier_eV": 0.55, "hole_barrier_eV": 1.18, "hse06_band_gap_eV": 1.73, "interface_energy_J_per_m2": -1.8, "interface_energy_with_no_reservoir_J_per_m2": -1.4, "values_are": "means over the cells", "cells_without_a_result": 0, "barrier_standard_error_eV": 0.14, "barrier_standard_error_is": "from the 0.14 eV by which such a contact's cells usually scatter", "chemical_potentials_against_the_elements_eV": {"In": -0.35, "Ga": -0.64, "P": -0.35, "Ca": -0.33, "Au": -1.0}, "cells": [{"contact_face": "(011)", "contact_strains_percent": [2.9, -0.3], "area_angstrom2": 96.1, "formula": "Au8Ca29Ga24In24P57", "electron_barrier_eV": 0.55, "hole_barrier_eV": 1.18, "interface_energy_J_per_m2": -1.8, "rough_electron_barriers_at_the_semiconductors_upper_and_lower_faces_from_the_field_in_its_middle_eV": [0.42, 0.68], "k_mesh": [4, 2, 1], "largest_force_eV_per_angstrom": 0.074, "relaxation_settled": true, "thickest_mixed_layer_angstrom": 4.8, "contact_atoms": 37, "contact_atoms_over_3.6_angstrom_from_the_semiconductors": 4, "structure_from_the_learned_potential": {"lattice_angstrom": [[8.004, 0.0, 0.0], [0.0, 12.006, 0.0], [2.267, 1.905, 35.867]], "species": ["Au", "Au", "P", "P", "P", "P", "Ca", "Ca", "Ca", "Ca", "Ca", "Ca", "P", "P", "P", "P", "Ca", "Ca", "In", "In", "In", "In", "In", "In", "P", "P", "P", "P", "P", "P", "Ga", "Ga", "Ga", "Ga", "Ga", "Ga", "P", "P", "P", "P", "P", "P", "In", "In", "In", "In", "In", "In", "P", "P", "P", "P", "P", "P", "Ga", "Ga", "Ga", "Ga", "Ga", "Ga", "P", "P", "P", "P", "P", "P", "In", "In", "In", "In", "In", "In", "P", "P", "P", "P", "P", "P", "Ga", "Ga", "Ga", "Ga", "Ga", "Ga", "P", "P", "P", "P", "P", "P", "In", "In", "In", "In", "In", "In", "P", "P", "P", "P", "P", "P", "Ga", "Ga", "Ga", "Ga", "Ga", "Ga", "Ca", "P", "P", "P", "P", "Ca", "Ca", "Ca", "Ca", "Ca", "P", "Ca", "Au", "Au", "Ca", "P", "Ca", "P", "Ca", "Ca", "Au", "Au", "Ca", "Ca", "Ca", "Ca", "Ca", "Ca", "Ca", "Ca", "Au", "Au", "Ca", "Ca"], "cartesian_positions_angstrom": [[1.445, 7.212, -17.364], [3.075, 1.85, -15.332], [1.148, 10.213, -14.742], [4.458, 8.572, -15.234], [7.992, 5.208, -14.216], [6.109, 1.286, -13.891], [0.156, 2.877, -12.46], [5.92, 7.084, -13.438], [2.022, 7.454, -14.039], [3.836, 10.921, -13.444], [7.696, 11.234, -12.577], [4.081, 2.539, -12.218], [3.944, 5.437, -12.294], [8.109, 5.747, -12.052], [5.765, 9.376, -11.822], [2.025, 0.617, -11.648], [7.808, 8.026, -10.39], [3.911, 7.798, -10.471], [2.009, 10.303, -10.267], [5.95, 4.885, -10.365], [2.071, 4.995, -10.233], [6.096, 1.787, -9.8], [5.909, 10.86, -9.734], [2.009, 2.199, -9.616], [8.003, 5.906, -8.56], [0.031, 10.111, -8.413], [3.881, 10.078, -8.398], [4.04, 5.874, -8.506], [4.081, 1.993, -8.223], [7.999, 1.997, -8.168], [0.014, -0.017, -6.942], [0.003, 4.065, -7.004], [0.015, 7.964, -7.12], [3.961, 11.996, -6.962], [4.03, 4.024, -6.989], [4.004, 7.956, -7.1], [5.989, -0.023, -5.696], [6.021, 4.03, -5.698], [6.014, 8.0, -5.784], [1.993, 11.997, -5.662], [2.012, 4.026, -5.714], [2.002, 7.991, -5.773], [6.003, 10.005, -4.164], [6.003, 2.001, -4.164], [6.003, 6.003, -4.164], [2.001, 10.005, -4.164], [2.001, 2.001, -4.164], [2.001, 6.003, -4.164], [8.004, 10.005, -2.616], [0.0, 2.001, -2.616], [0.0, 6.003, -2.616], [4.002, 10.005, -2.616], [4.002, 2.001, -2.616], [4.002, 6.003, -2.616], [0.0, 0.0, -1.308], [0.0, 4.002, -1.308], [0.0, 8.004, -1.308], [4.002, 12.006, -1.308], [4.002, 4.002, -1.308], [4.002, 8.004, -1.308], [6.003, 0.0, 0.0], [6.003, 4.002, 0.0], [6.003, 8.004, 0.0], [2.001, 12.006, 0.0], [2.001, 4.002, 0.0], [2.001, 8.004, 0.0], [6.003, 10.005, 1.549], [6.003, 2.001, 1.549], [6.003, 6.003, 1.549], [2.001, 10.005, 1.549], [2.001, 2.001, 1.549], [2.001, 6.003, 1.549], [8.004, 10.005, 3.098], [0.0, 2.001, 3.098], [0.0, 6.003, 3.098], [4.002, 10.005, 3.098], [4.002, 2.001, 3.098], [4.002, 6.003, 3.098], [0.0, 0.0, 4.406], [0.0, 4.002, 4.406], [0.0, 8.004, 4.406], [4.002, 12.006, 4.406], [4.002, 4.002, 4.406], [4.002, 8.004, 4.406], [6.001, 0.044, 5.733], [5.995, 3.994, 5.759], [6.002, 7.989, 5.711], [1.993, 12.048, 5.709], [2.019, 3.95, 5.72], [2.005, 7.973, 5.704], [1.944, 10.014, 7.162], [2.1, 5.962, 7.233], [5.994, 6.017, 7.29], [6.001, 10.014, 7.196], [1.979, 1.991, 7.327], [6.014, 2.009, 7.342], [8.077, 5.917, 8.715], [4.014, 6.175, 8.931], [0.004, 9.898, 8.805], [3.924, 9.976, 8.737], [0.002, 1.93, 8.944], [3.987, 1.991, 8.909], [0.642, 7.736, 10.112], [3.942, 11.87, 10.113], [4.002, 4.104, 10.06], [0.008, 4.038, 10.129], [-0.004, 11.859, 10.185], [3.119, 8.219, 10.291], [5.975, 8.958, 10.605], [5.96, 11.796, 11.621], [5.986, 4.114, 11.535], [1.979, 11.788, 11.631], [2.01, 4.125, 11.61], [0.894, 9.152, 12.546], [3.991, 1.964, 12.225], [-0.183, 5.98, 12.904], [7.931, 2.137, 12.674], [4.114, 6.328, 12.3], [6.232, 8.291, 13.471], [3.956, 9.99, 13.18], [5.365, 3.51, 14.445], [1.643, 0.026, 14.291], [2.475, 4.306, 14.505], [2.275, 7.363, 14.41], [-1.198, 11.017, 14.446], [7.748, 4.096, 15.182], [3.919, 1.268, 15.82], [4.787, 7.314, 15.734], [2.903, 3.832, 17.436], [4.748, 10.484, 16.353], [0.506, 1.763, 16.656], [0.902, 6.183, 16.78], [1.858, 9.668, 16.252], [5.882, 3.937, 17.471], [6.634, 8.845, 18.423], [2.57, 2.627, 20.118], [3.829, 6.164, 19.511], [5.267, 0.124, 18.993], [-0.442, 2.284, 19.516], [1.311, 7.993, 19.146], [-0.167, 5.674, 20.644], [1.192, 11.321, 19.658]]}, "structure_relaxed_in_r2scan": {"lattice_angstrom": [[8.004, 0.0, 0.0], [0.0, 12.006, 0.0], [2.183, 1.926, 35.925]], "species": ["Au", "Au", "P", "P", "P", "P", "Ca", "Ca", "Ca", "Ca", "Ca", "Ca", "P", "P", "P", "P", "Ca", "Ca", "In", "In", "In", "In", "In", "In", "P", "P", "P", "P", "P", "P", "Ga", "Ga", "Ga", "Ga", "Ga", "Ga", "P", "P", "P", "P", "P", "P", "In", "In", "In", "In", "In", "In", "P", "P", "P", "P", "P", "P", "Ga", "Ga", "Ga", "Ga", "Ga", "Ga", "P", "P", "P", "P", "P", "P", "In", "In", "In", "In", "In", "In", "P", "P", "P", "P", "P", "P", "Ga", "Ga", "Ga", "Ga", "Ga", "Ga", "P", "P", "P", "P", "P", "P", "In", "In", "In", "In", "In", "In", "P", "P", "P", "P", "P", "P", "Ga", "Ga", "Ga", "Ga", "Ga", "Ga", "Ca", "P", "P", "P", "P", "Ca", "Ca", "Ca", "Ca", "Ca", "P", "Ca", "Au", "Au", "Ca", "P", "Ca", "P", "Ca", "Ca", "Au", "Au", "Ca", "Ca", "Ca", "Ca", "Ca", "Ca", "Ca", "Ca", "Au", "Au", "Ca", "Ca"], "cartesian_positions_angstrom": [[1.562, 7.134, -17.426], [3.168, 1.844, -15.424], [1.158, 10.188, -14.744], [4.468, 8.559, -15.218], [7.982, 5.171, -14.196], [6.098, 1.272, -13.904], [0.052, 2.869, -12.415], [5.916, 7.061, -13.445], [2.012, 7.454, -14.143], [3.847, 10.916, -13.49], [7.695, 11.232, -12.614], [4.035, 2.559, -12.354], [3.939, 5.458, -12.245], [8.096, 5.734, -12.044], [5.785, 9.37, -11.816], [2.021, 0.605, -11.648], [7.822, 8.02, -10.394], [3.911, 7.822, -10.484], [2.004, 10.311, -10.254], [5.945, 4.906, -10.377], [2.067, 4.996, -10.243], [6.06, 1.811, -9.811], [5.913, 10.861, -9.739], [2.009, 2.205, -9.641], [7.991, 5.912, -8.544], [0.03, 10.093, -8.396], [3.887, 10.074, -8.38], [4.046, 5.883, -8.504], [4.061, 1.991, -8.206], [7.992, 1.995, -8.178], [0.009, -0.014, -6.954], [0.001, 4.058, -7.021], [0.006, 7.946, -7.118], [3.957, 11.995, -6.96], [4.025, 4.023, -6.992], [4.007, 7.945, -7.103], [5.987, -0.015, -5.689], [6.02, 4.023, -5.693], [6.01, 8.002, -5.773], [1.987, 12.0, -5.657], [2.006, 4.022, -5.708], [2.001, 7.991, -5.769], [6.003, 10.005, -4.164], [6.003, 2.001, -4.164], [6.003, 6.003, -4.164], [2.001, 10.005, -4.164], [2.001, 2.001, -4.164], [2.001, 6.003, -4.164], [8.004, 10.005, -2.616], [0.0, 2.001, -2.616], [0.0, 6.003, -2.616], [4.002, 10.005, -2.616], [4.002, 2.001, -2.616], [4.002, 6.003, -2.616], [0.0, 0.0, -1.308], [0.0, 4.002, -1.308], [0.0, 8.004, -1.308], [4.002, 12.006, -1.308], [4.002, 4.002, -1.308], [4.002, 8.004, -1.308], [6.003, 0.0, 0.0], [6.003, 4.002, 0.0], [6.003, 8.004, 0.0], [2.001, 12.006, 0.0], [2.001, 4.002, 0.0], [2.001, 8.004, 0.0], [6.003, 10.005, 1.549], [6.003, 2.001, 1.549], [6.003, 6.003, 1.549], [2.001, 10.005, 1.549], [2.001, 2.001, 1.549], [2.001, 6.003, 1.549], [8.004, 10.005, 3.098], [0.0, 2.001, 3.098], [0.0, 6.003, 3.098], [4.002, 10.005, 3.098], [4.002, 2.001, 3.098], [4.002, 6.003, 3.098], [0.0, 0.0, 4.406], [0.0, 4.002, 4.406], [0.0, 8.004, 4.406], [4.002, 12.006, 4.406], [4.002, 4.002, 4.406], [4.002, 8.004, 4.406], [6.002, 0.04, 5.731], [5.995, 4.002, 5.752], [6.002, 7.986, 5.703], [1.995, 12.048, 5.704], [2.016, 3.944, 5.701], [2.004, 7.975, 5.703], [1.959, 10.018, 7.179], [2.094, 5.943, 7.23], [5.987, 6.02, 7.312], [6.018, 10.007, 7.21], [1.983, 1.991, 7.338], [6.012, 2.014, 7.35], [8.083, 5.941, 8.717], [3.995, 6.171, 8.911], [0.018, 9.9, 8.805], [3.952, 9.973, 8.735], [0.002, 1.943, 8.936], [3.989, 2.0, 8.909], [0.64, 7.773, 10.107], [3.947, 11.866, 10.117], [4.002, 4.115, 10.074], [0.005, 4.054, 10.127], [0.016, 11.867, 10.19], [3.129, 8.21, 10.249], [5.998, 9.0, 10.656], [5.974, 11.809, 11.638], [5.995, 4.124, 11.552], [1.987, 11.754, 11.621], [2.015, 4.13, 11.61], [0.865, 9.167, 12.618], [3.963, 1.953, 12.236], [-0.157, 5.982, 12.944], [7.98, 2.122, 12.687], [4.124, 6.341, 12.338], [6.223, 8.285, 13.512], [3.934, 9.966, 13.204], [5.375, 3.533, 14.373], [1.672, 0.052, 14.278], [2.487, 4.28, 14.538], [2.26, 7.352, 14.42], [-1.206, 11.049, 14.451], [7.753, 4.049, 15.169], [3.947, 1.278, 15.794], [4.747, 7.386, 15.785], [2.871, 3.857, 17.502], [4.806, 10.532, 16.393], [0.512, 1.723, 16.646], [0.877, 6.154, 16.783], [1.896, 9.73, 16.239], [5.856, 3.941, 17.408], [6.648, 8.908, 18.46], [2.531, 2.632, 20.171], [3.77, 6.173, 19.558], [5.204, 0.117, 19.027], [-0.478, 2.27, 19.463], [1.302, 7.995, 19.073], [-0.116, 5.595, 20.502], [1.122, 11.33, 19.701]]}}], "notes_on_the_results": {"notes": ["in cell 1 the two interfaces together are rich in the semiconductor's anions, as the search could choose among a face's endings and add atoms; a real contact with fewer to draw on could have another barrier", "in its cell the two crystals have mixed, so the interface isn't abrupt: the barrier there is that of the mixed layer found, and not of the contact's own crystal and face, and the interface energy includes the heat of that reaction, as far as this thin cell and short search let it go", "the search could add or remove atoms at the chemical potentials given, as if from a reservoir, and the interface energy includes what that gained; had the two crystals been their only source, with pure elements left over or the alloy's proportions shifted, the same cells would give −1.40 J/m², or less if those elements reacted in turn", "along (001) this ordered alloy is a stack of pure planes, and the search tried only three of each face's four endings, so which parent compound's layer meets the contact, and a surplus of up to a plane, may come from that limit or from only a slight preference"]}, "run_times": ["structure search with the learned potential PET-MAD (142 atoms): 449 s on 16 vCPUs (Intel Xeon).", "r²SCAN relaxation in our DFT code (142 atoms): 154 s on 16 vCPUs (AMD EPYC).", "r²SCAN single point in our DFT code (142 atoms): 406 s on 16 vCPUs (AMD EPYC)."]}